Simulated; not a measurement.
{"material": "amorphous Si₅₆Al₃₅Zr₉ oxynitride with 34% N", "family": "silicate glasses and oxynitrides", "design": {"base": "Si", "second": "Zr", "second_percent": 9, "third": "Al", "third_percent": 35, "fourth": null, "fourth_percent": 0, "nitrogen": 34}, "nominal_atomic_percent": {"Al": 13.67, "N": 20.72, "O": 40.22, "Si": 21.88, "Zr": 3.52}, "method": "One cell of this glass, which learned potentials quenched from the melt and DFT then relaxed. One cell's values scatter about the glass's. Springs kept the hot anions from pairing. So fast a quench leaves more disorder than a real glass has, and the composition may really crystallise or unmix. VASP then calculated the cells in r²SCAN+rVV10 at one k-point, without spin. A learned potential proposes how the ions follow a strain or a field, and directions in which it slides are pinned. That can leave one cell's modulus a fifth too high. The moduli are Voigt's averages, an upper bound. Neighbours are counted within 1.32 times the cation's usual distance to its three nearest anions, and their means are over the cations. The mean bond length averages each kind of bond's median. The formation energy is from the elements' crystals and molecules, with no correction. The electrons' responses are plain r²SCAN's. The spectrum is of independent electrons on a finer mesh, with the empty bands raised by HSE06's shift. Tauc's line is fitted where α is 30,000 to 200,000 per cm, and no gap is given where it ends well below the cells' lowest transitions. The index is at 633 nm, from ε∞ in a finite field, with that spectrum's dispersion.", "check_against_measurements": {"summary": "Against measurements on dense films and bulk glasses of oxides and oxynitrides, this method's mean error, and its root-mean-square error in a change, were: density 1% low and 5% (45 cases); Young's modulus 18% low and 21% (29 cases); index 1% high and 3% (34 cases); dielectric constant κ 3% low and 37% (76 cases); Tauc gap 13% low and 23% (31 cases, and 1 with no value). Over amorphous materials of all sorts, they were 1% high and 2% for 50 bond lengths, and 1% high and 13% for 53 coordination numbers. No formation energy or thermal conductivity was compared.", "properties": {"density": {"bar": "met", "least_change_taken_as_resolved": "12%"}, "Young's modulus": {"bar": "missed, with an error in a change of 21% (23% among films), against a bar of 11% and 64% for predicting no change", "least_change_taken_as_resolved": "26%"}, "refractive index": {"bar": "missed, with an error in a change of 4.1% among films, against a bar of 3.5% and 19% for predicting no change", "least_change_taken_as_resolved": "7%"}, "dielectric constant κ": {"bar": "missed, with an error in a change of 37% (45% among films), against a bar of 15% and 90% for predicting no change", "least_change_taken_as_resolved": "45%"}, "Tauc gap": {"bar": "missed, with an error in a change of 23%, against a bar of 9% and 39% for predicting no change", "least_change_taken_as_resolved": "26%"}, "mean bond length": {"bar": "missed, with an error in a change of 2.7% among films, against a bar of 2% and 22% for predicting no change", "least_change_taken_as_resolved": "4%"}, "mean coordination number": {"bar": "missed, with an error in a change of 13% (15% among films), against a bar of 10% and 69% for predicting no change", "least_change_taken_as_resolved": "17%"}}}, "atoms_in_the_cell": {"Al": 13, "N": 21, "O": 40, "Si": 22, "Zr": 4}, "density_g_per_cm3": 3.109, "youngs_modulus_gpa": 147.645, "mean_coordination": 4.205, "mean_bond_length_angstrom": 1.783, "formation_energy_ev_per_atom": -2.409, "static_dielectric_constant": 8.512, "refractive_index": 1.806, "tauc_gap_ev": 4.153, "bulk_modulus_gpa": 100.861, "shear_modulus_gpa": 58.775, "electronic_dielectric_constant": 3.185, "hse06_gap_between_levels_at_gamma_ev": 3.713, "failures": [], "structure_from_the_learned_potential": {"cubic_cell_side_angstrom": 10.668, "positions_angstrom": {"Al": [[3.978, 6.409, 0.43], [9.623, 3.445, 7.567], [5.121, 8.343, 2.799], [5.816, 0.65, 3.096], [5.256, 10.156, 6.067], [5.778, 7.296, 7.584], [1.146, 5.523, 1.529], [7.986, 9.696, 1.752], [3.088, 8.144, 6.567], [1.828, 2.018, 8.559], [7.461, 1.246, 6.924], [10.586, 8.076, 1.943], [6.846, 7.025, 0.924]], "N": [[5.561, 8.514, 9.021], [3.522, 9.807, 5.8], [8.149, 6.923, 4.974], [0.824, 10.318, 6.808], [4.449, 5.117, 9.807], [7.933, 3.393, 2.623], [6.995, 5.691, 10.445], [0.458, 8.48, 9.05], [7.22, 8.482, 3.017], [4.006, 6.791, 7.448], [3.023, 7.725, 10.295], [2.683, 1.728, 6.885], [6.546, 2.856, 10.168], [7.212, 0.791, 1.758], [7.287, 6.215, 7.644], [4.616, 1.554, 1.036], [9.812, 1.618, 2.865], [1.738, 5.734, 9.16], [5.355, 4.289, 1.496], [0.507, 3.236, 8.398], [8.75, 4.248, 9.001]], "O": [[9.179, 6.821, 9.579], [6.303, 10.399, 4.556], [2.703, 4.039, 5.182], [1.223, 8.494, 3.061], [8.433, 1.982, 8.189], [2.342, 3.062, 10.083], [8.552, 10.518, 6.533], [0.358, 4.431, 0.458], [8.957, 2.117, 0.221], [3.926, 10.149, 10.405], [1.423, 0.478, 9.309], [0.172, 4.092, 4.225], [3.751, 7.633, 3.581], [5.928, 0.589, 7.182], [9.142, 4.643, 6.261], [6.154, 8.547, 6.288], [3.172, 4.127, 7.727], [1.615, 5.906, 3.356], [6.619, 0.214, 9.937], [7.404, 8.674, 0.388], [1.613, 0.71, 4.54], [5.219, 2.067, 3.854], [9.536, 7.434, 7.029], [9.5, 6.885, 2.538], [9.964, 1.857, 5.928], [7.361, 2.418, 5.499], [2.194, 0.28, 1.705], [1.91, 7.452, 5.48], [0.705, 7.087, 0.729], [9.761, 9.598, 1.755], [4.701, 10.031, 2.358], [5.179, 7.379, 1.321], [9.84, 10.018, 4.573], [7.142, 5.982, 2.461], [2.184, 3.409, 2.685], [2.83, 9.199, 8.199], [2.846, 5.415, 1.256], [8.322, 9.133, 8.728], [6.138, 4.451, 4.224], [4.96, 3.205, 6.218]], "Si": [[1.058, 4.186, 9.666], [1.724, 4.284, 3.962], [8.11, 6.981, 3.336], [5.901, 3.012, 4.959], [1.27, 9.854, 8.401], [1.448, 7.262, 9.884], [6.578, 4.393, 2.647], [3.4, 5.543, 8.463], [5.85, 4.445, 10.511], [8.024, 5.717, 9.135], [10.092, 0.202, 5.975], [3.355, 3.208, 6.442], [6.928, 9.34, 9.562], [3.695, 0.127, 1.184], [9.535, 8.017, 8.565], [3.931, 8.845, 9.454], [8.55, 2.032, 1.809], [8.528, 6.181, 6.451], [8.185, 2.821, 9.617], [2.183, 7.448, 3.919], [2.302, 0.322, 5.981], [6.156, 1.382, 0.315]], "Zr": [[3.447, 3.393, 1.137], [7.799, 9.041, 5.172], [9.236, 3.018, 4.351], [0.576, 0.15, 2.984]]}}, "structure_relaxed_by_dft": {"cubic_cell_side_angstrom": 10.659, "positions_angstrom": {"Al": [[3.967, 6.408, 0.438], [9.612, 3.434, 7.556], [5.12, 8.326, 2.807], [5.798, 0.653, 3.084], [5.254, 10.151, 6.042], [5.777, 7.294, 7.577], [1.135, 5.506, 1.533], [7.987, 9.683, 1.758], [3.087, 8.142, 6.561], [1.841, 2.02, 8.548], [7.457, 1.238, 6.92], [10.583, 8.067, 1.946], [6.832, 7.023, 0.917]], "N": [[5.559, 8.506, 9.019], [3.522, 9.795, 5.774], [8.125, 6.908, 4.962], [0.831, 10.304, 6.795], [4.424, 5.104, 9.809], [7.931, 3.387, 2.608], [6.978, 5.694, 10.425], [0.455, 8.481, 9.046], [7.204, 8.459, 3.003], [4.003, 6.788, 7.448], [3.014, 7.73, 10.291], [2.69, 1.725, 6.873], [6.545, 2.858, 10.17], [7.208, 0.784, 1.762], [7.289, 6.219, 7.636], [4.624, 1.551, 1.06], [9.802, 1.627, 2.878], [1.727, 5.729, 9.154], [5.343, 4.283, 1.499], [0.505, 3.221, 8.382], [8.744, 4.242, 8.996]], "O": [[9.179, 6.813, 9.56], [6.318, 10.387, 4.538], [2.722, 4.04, 5.168], [1.228, 8.488, 3.06], [8.425, 1.982, 8.176], [2.342, 3.057, 10.067], [8.552, 10.506, 6.535], [0.354, 4.41, 0.461], [8.958, 2.094, 0.215], [3.939, 10.148, 10.395], [1.433, 0.484, 9.299], [0.168, 4.101, 4.233], [3.752, 7.607, 3.589], [5.919, 0.588, 7.165], [9.134, 4.644, 6.26], [6.144, 8.546, 6.284], [3.15, 4.127, 7.72], [1.611, 5.905, 3.357], [6.624, 0.225, 9.92], [7.399, 8.667, 0.389], [1.608, 0.719, 4.532], [5.195, 2.05, 3.879], [9.518, 7.454, 7.009], [9.499, 6.876, 2.545], [9.957, 1.857, 5.918], [7.355, 2.41, 5.5], [2.199, 0.287, 1.702], [1.895, 7.447, 5.49], [0.709, 7.076, 0.733], [9.759, 9.588, 1.752], [4.698, 10.01, 2.359], [5.169, 7.37, 1.323], [9.836, 10.006, 4.564], [7.136, 5.968, 2.445], [2.157, 3.41, 2.679], [2.83, 9.186, 8.184], [2.838, 5.412, 1.264], [8.317, 9.138, 8.725], [6.142, 4.438, 4.221], [4.967, 3.222, 6.234]], "Si": [[1.042, 4.176, 9.649], [1.72, 4.286, 3.968], [8.097, 6.969, 3.327], [5.897, 3.007, 4.967], [1.272, 9.85, 8.393], [1.442, 7.259, 9.875], [6.574, 4.381, 2.637], [3.393, 5.54, 8.456], [5.839, 4.445, 10.504], [8.017, 5.708, 9.126], [10.09, 0.2, 5.968], [3.357, 3.208, 6.439], [6.922, 9.337, 9.56], [3.703, 0.127, 1.186], [9.526, 8.022, 8.557], [3.93, 8.841, 9.447], [8.549, 2.024, 1.807], [8.52, 6.185, 6.436], [8.181, 2.817, 9.613], [2.18, 7.444, 3.926], [2.311, 0.32, 5.967], [6.157, 1.38, 0.322]], "Zr": [[3.431, 3.388, 1.135], [7.797, 9.029, 5.176], [9.215, 3.03, 4.354], [0.576, 0.159, 2.972]]}}, "run_times": ["melt and quench on the learned potential PET-MAD-S 1.6, 5 runs (97 to 100 atoms): 6,294 to 6,880 s each on 4 vCPUs (AMD EPYC).", "r²SCAN+rVV10 relaxation in VASP, 6 runs (97 to 100 atoms): 171 to 528 s each on 16 vCPUs (AMD EPYC).", "r²SCAN response to a field in VASP, 4 runs (97 to 100 atoms): 1,132 to 1,198 s each on 16 vCPUs (AMD EPYC).", "r²SCAN+rVV10 force constants in VASP, 4 runs (97 to 100 atoms): 351 to 575 s each on 16 vCPUs (AMD EPYC).", "r²SCAN+rVV10 elastic constants in VASP, 6 runs (97 to 100 atoms): 459 to 660 s each on 16 vCPUs (AMD EPYC).", "HSE06 levels in VASP, 4 runs (97 to 100 atoms): 99 to 126 s each on 16 vCPUs (AMD EPYC, Intel Xeon).", "r²SCAN optical spectrum in VASP, 4 runs (97 to 100 atoms): 429 to 984 s each on 16 vCPUs (AMD EPYC).", "melt and quench on the learned potential PET-MAD-S 1.6 (with VASP's single points, to correct its pressure) (100 atoms): 2,905 s on 4 vCPUs (Intel Xeon)."]}